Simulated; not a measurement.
{"formula": "C14H18BrClN2", "space_group": "P-1", "property": "band gap under pressure", "method": {"name": "r²SCAN+rVV10, from cells of slightly less and more volume with the shape and atoms relaxed, at 0 K", "program": "dft", "known_error": "In our tests of r²SCAN on nine mostly stiff crystals without moments, the gap's dE/d ln V was on average 1.0 eV from the measured one and its dE/dP 7 meV per GPa, though a soft crystal's error per GPa can be many times that."}, "notes": ["Its molecules, chains or layers are only weakly bound to one another, so the modulus, and any slope per GPa, is rough.", "The remaining notes are on the crystal's structure and ground state.", "In a crystal of molecules, the gap in r²SCAN+rVV10 was typically 35 to 45% narrower than by G₀W₀ in our tests."], "caution": "Some of these results are doubtful; see the notes after them.", "values": {"gap_slope_with_pressure_meV_per_GPa": -89.8, "gap_slope_with_log_volume_eV": 0.99, "least_direct_gap_slope_with_log_volume_eV": 0.92, "hydrostatic_bulk_modulus_GPa": 11.1}, "structure": {"cell": {"a": 7.363, "b": 7.346, "c": 13.137, "alpha": 83.16, "beta": 89.84, "gamma": 76.89}, "sites": [["C", "2i", 0.0084, 0.2417, 0.1276], ["C", "2i", 0.0866, 0.4091, 0.1395], ["C", "2i", 0.1003, 0.4781, 0.2275], ["C", "2i", 0.099, 0.0209, 0.7633], ["C", "2i", 0.1916, 0.0668, 0.8568], ["C", "2i", 0.2433, 0.9496, 0.6826], ["C", "2i", 0.2656, 0.7574, 0.7502], ["C", "2i", 0.28, 0.9867, 0.4022], ["C", "2i", 0.3137, 0.7919, 0.4166], ["C", "2i", 0.3755, 0.2342, 0.6418], ["C", "2i", 0.4002, 0.7399, 0.8397], ["C", "2i", 0.4026, 0.0384, 0.6547], ["C", "2i", 0.4234, 0.0702, 0.3668], ["C", "2i", 0.4833, 0.6795, 0.394], ["H", "2i", 0.025, 0.8695, 0.2607], ["H", "2i", 0.0499, 0.4154, 0.2978], ["H", "2i", 0.0892, 0.7261, 0.9394], ["H", "2i", 0.1226, 0.1267, 0.1086], ["H", "2i", 0.0996, 0.0663, 0.9221], ["H", "2i", 0.1407, 0.4728, 0.0702], ["H", "2i", 0.167, 0.5946, 0.2304], ["H", "2i", 0.1457, 0.0728, 0.4184], ["H", "2i", 0.1653, 0.943, 0.613], ["H", "2i", 0.2272, 0.2038, 0.8443], ["H", "2i", 0.2413, 0.3212, 0.6584], ["H", "2i", 0.2938, 0.6277, 0.714], ["H", "2i", 0.3773, 0.8891, 0.9655], ["H", "2i", 0.3805, 0.6314, 0.9004], ["H", "2i", 0.3983, 0.2227, 0.3578], ["H", "2i", 0.479, 0.9906, 0.8677], ["H", "2i", 0.4549, 0.2971, 0.1829], ["H", "2i", 0.4943, 0.4724, 0.5952], ["N", "2i", 0.0691, 0.8276, 0.7785], ["N", "2i", 0.3709, 0.9232, 0.885], ["Br", "2i", 0.1223, 0.6745, 0.4719], ["Cl", "2i", 0.3676, 0.8003, 0.1125]], "relaxed_in": "r²SCAN+rVV10", "starting_structure": "a measured one from the Crystallography Open Database"}, "ground_state": {"method": "r²SCAN+rVV10", "program": "dft", "energy_above_hull_meV_per_atom": 244, "band_gap_eV": 3.71, "magnetic_order": "none"}, "notes_on_the_results": {"notes": ["With 2% less and more volume (steps of 0.02 in ln V), and the shape and atoms relaxed, the pressure changes by +0.24 and −0.20 GPa, which is a bulk modulus of 11.1 GPa. Each 1% of volume changes a by 0.08%, b by 0.46% and c by 0.39%, and the angles too.", "The r²SCAN+rVV10 gap changes by −21 meV when squeezed and by +19 meV when stretched, so dE/d ln V is 0.99 eV and dE/dP is −89.8 meV per GPa.", "The least direct gap changes by −19 meV when squeezed and by +18 meV when stretched, so its dE/d ln V is 0.92 eV and its dE/dP is −82.9 meV per GPa.", "A slope of under 1 eV in the volume is within the method's error, so even its sign is unsure."]}, "run_times": {"this_property": ["r²SCAN+rVV10 relaxation in a fixed cell, 11 runs (72 atoms, 60 k-points): from 33 s (1 step) to 4.8 min (10 steps) on 16 vCPUs, summing to 23 min.", "r²SCAN+rVV10 single point with band energies, 3 runs (72 atoms, 18 k-points, bands at 40 k-points): 20 to 42 s each on 16 vCPUs (Intel Xeon), summing to 92 s.", "Together these used 6.7 vCPU-hours."]}}